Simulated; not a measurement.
{"series": "A free film of polar orthorhombic (Pca2₁) Hf0.5Zr0.5O2 with (111) faces, 5 layers of cations thick, at its crystal's own lattice, with 3 × (H2O taken up) on each face of the cell", "what_changes": "what cancels the polarisation's bound charge", "about": "These values are gathered from the members' own records, and the series may have further members that aren't given here. A pair of members is compared in the methods that have both. The methods disagree on it if two put it in opposite orders, each by more than any stated margin, and it's otherwise too close to tell if one is within that margin. Signs are counted likewise. A percentage is null where the mean size is within the margin. Agreement between methods doesn't show that they're right.", "quantities": [{"quantity": "the film's energy over the compound's usual crystal, against free H2O at 0 K, in meV per cation", "methods_and_checks": [{"for": ["nothing"], "about": "Single points, in VASP unless another code is named, on r²SCAN+rVV10 structures that the learned potential PET-MAD searched, at 0 K with static nuclei. One-shot HSE06 is HSE06's energy and levels on r²SCAN+rVV10's orbitals, without self-consistency. r²SCAN+rVV10's adsorption energies of water, with no vibrations, against 10 heats measured on oxides' powders: 39% off on average (our mark is 25%), and 10 are too large in size; the changes between them are 59% off (mark 50%), and 26 of 33 go the right way. This missed our marks. r²SCAN+rVV10's adsorption energies of water and ammonia, with no vibrations, against 6 from thermal desorption off single faces of TiO2 and MgO: 24% off on average (our mark is 25%), and 5 are too large in size; the changes between them are 40% off (mark 50%), and 6 of 6 go the right way. This met our marks. r²SCAN+rVV10's surface energies with water, against 7 measured on powders: 62% off on average (our mark is 25%), and 0 are too large in size; the changes between them are 92% off (mark 50%), and 13 of 17 go the right way. This missed our marks. A search with twice the effort, from another seed, found a lower form, by over 0.02 J/m², in 3 of 34 films with an ending or moved ions that keep their phase. The largest gain was 0.09 J/m², or 8% of their mean surface energy. The records give the forms so found, but a film with no such start may have missed as much."}, {"for": ["1 × (H⁺ taken off on the polarisation's positive face and H⁺ added on its negative one)"], "about": "Single points, in VASP unless another code is named, on r²SCAN+rVV10 structures that the learned potential PET-MAD searched, at 0 K with static nuclei. One-shot HSE06 is HSE06's energy and levels on r²SCAN+rVV10's orbitals, without self-consistency. It hasn't been checked against measurements. A search with twice the effort, from another seed, found a lower form, by over 0.02 J/m², in 3 of 34 films with an ending or moved ions that keep their phase. The largest gain was 0.09 J/m², or 8% of their mean surface energy. The records give the forms so found, but a film with no such start may have missed as much."}], "members": [{"member": "nothing", "note": "Its faces have over 11 μC/cm² of uncancelled charge.", "r²SCAN+rVV10": 78.6, "r²SCAN": 68.4, "PBEsol": 56.3, "LDA": -10.7, "one-shot HSE06": 96.2}, {"member": "1 × (H⁺ taken off on the polarisation's positive face and H⁺ added on its negative one)", "r²SCAN+rVV10": 63.2, "r²SCAN": 55.9, "PBEsol": 37.0, "LDA": -31.0, "one-shot HSE06": 89.8}], "agreement": {"margin": 3.0, "all methods": {"on_each_member's_sign": {"agree": 0, "disagree": 2}, "on_each_pair's_order": {"agree": 1, "disagree": 0}}, "r²SCAN against r²SCAN+rVV10": {"on_each_member's_sign": {"agree": 2, "disagree": 0}, "on_each_pair's_order": {"agree": 1, "disagree": 0}, "mean_difference": -8.75, "mean_absolute_difference_as_percent_of_the_mean_size": 12.3, "mean_absolute_difference_in_changes_between_members_as_percent_of_their_mean_size": 18.8}, "PBEsol against r²SCAN+rVV10": {"on_each_member's_sign": {"agree": 2, "disagree": 0}, "on_each_pair's_order": {"agree": 1, "disagree": 0}, "mean_difference": -24.2, "mean_absolute_difference_as_percent_of_the_mean_size": 34.2, "mean_absolute_difference_in_changes_between_members_as_percent_of_their_mean_size": 25.3}, "LDA against r²SCAN+rVV10": {"on_each_member's_sign": {"agree": 0, "disagree": 2}, "on_each_pair's_order": {"agree": 1, "disagree": 0}, "mean_difference": -91.8, "mean_absolute_difference_as_percent_of_the_mean_size": 129.4, "mean_absolute_difference_in_changes_between_members_as_percent_of_their_mean_size": 31.8}, "one-shot HSE06 against r²SCAN+rVV10": {"on_each_member's_sign": {"agree": 2, "disagree": 0}, "on_each_pair's_order": {"agree": 1, "disagree": 0}, "mean_difference": 22.1, "mean_absolute_difference_as_percent_of_the_mean_size": 31.2, "mean_absolute_difference_in_changes_between_members_as_percent_of_their_mean_size": 58.4}}}, {"quantity": "the film's gap, in eV", "methods_and_checks": ["Single points, in VASP unless another code is named, on r²SCAN+rVV10 structures that the learned potential PET-MAD searched, at 0 K with static nuclei. One-shot HSE06 is HSE06's energy and levels on r²SCAN+rVV10's orbitals, without self-consistency. The crystals' ionisation energies in HSE06, one-shot or self-consistent, against 9 from photoemission on oxides and GaN: 7% off on average (our mark is 10%), and 3 are too large in size; the changes between them are 71% off (mark 50%), and 24 of 27 go the right way. This missed our marks. A search with twice the effort, from another seed, found a lower form, by over 0.02 J/m², in 3 of 34 films with an ending or moved ions that keep their phase. The largest gain was 0.09 J/m², or 8% of their mean surface energy. The records give the forms so found, but a film with no such start may have missed as much. With hydrogen on the faces, the levels depend on which of several nearly tied arrangements is lowest. In 33 of our first 94 watered films with several forms, those within 0.1 eV of each other differed by over 0.5 eV in the vacuum's step, and by up to 1.9 eV, or 30% of an ionisation energy. One-shot gaps are wider than self-consistent ones by 10% in TiO2, 32% in CeO2, and within 5% of them in our other compounds that had both."], "members": [{"member": "nothing", "note": "Its faces have over 11 μC/cm² of uncancelled charge.", "r²SCAN+rVV10": 3.64, "one-shot HSE06": 4.89}, {"member": "1 × (H⁺ taken off on the polarisation's positive face and H⁺ added on its negative one)", "r²SCAN+rVV10": 4.42, "one-shot HSE06": 5.68}], "agreement": {"margin": 0.05, "one-shot HSE06 against r²SCAN+rVV10": {"on_each_member's_sign": {"agree": 2, "disagree": 0}, "on_each_pair's_order": {"agree": 1, "disagree": 0}, "mean_difference": 1.25, "mean_absolute_difference_as_percent_of_the_mean_size": 31.1, "mean_absolute_difference_in_changes_between_members_as_percent_of_their_mean_size": 1.3}}}, {"quantity": "the vacuum's level beside the polarisation's negative face, over that beside its positive one, in eV", "methods_and_checks": ["Single points, in VASP unless another code is named, on r²SCAN+rVV10 structures that the learned potential PET-MAD searched, at 0 K with static nuclei. One-shot HSE06 is HSE06's energy and levels on r²SCAN+rVV10's orbitals, without self-consistency. It hasn't been checked against measurements. A search with twice the effort, from another seed, found a lower form, by over 0.02 J/m², in 3 of 34 films with an ending or moved ions that keep their phase. The largest gain was 0.09 J/m², or 8% of their mean surface energy. The records give the forms so found, but a film with no such start may have missed as much. With hydrogen on the faces, the levels depend on which of several nearly tied arrangements is lowest. In 33 of our first 94 watered films with several forms, those within 0.1 eV of each other differed by over 0.5 eV in the vacuum's step, and by up to 1.9 eV, or 30% of an ionisation energy."], "members": [{"member": "nothing", "note": "Its faces have over 11 μC/cm² of uncancelled charge.", "r²SCAN+rVV10": 1.8, "r²SCAN": 1.8, "PBEsol": 1.62, "LDA": 1.64}, {"member": "1 × (H⁺ taken off on the polarisation's positive face and H⁺ added on its negative one)", "r²SCAN+rVV10": -0.99, "r²SCAN": -0.99, "PBEsol": -0.89, "LDA": -0.87}], "agreement": {"margin": 0.05, "all methods": {"on_each_member's_sign": {"agree": 2, "disagree": 0}, "on_each_pair's_order": {"agree": 1, "disagree": 0}}, "r²SCAN against r²SCAN+rVV10": {"on_each_member's_sign": {"agree": 2, "disagree": 0}, "on_each_pair's_order": {"agree": 1, "disagree": 0}, "mean_difference": 0.0, "mean_absolute_difference_as_percent_of_the_mean_size": 0.0, "mean_absolute_difference_in_changes_between_members_as_percent_of_their_mean_size": 0.0}, "PBEsol against r²SCAN+rVV10": {"on_each_member's_sign": {"agree": 2, "disagree": 0}, "on_each_pair's_order": {"agree": 1, "disagree": 0}, "mean_difference": -0.04, "mean_absolute_difference_as_percent_of_the_mean_size": 10.0, "mean_absolute_difference_in_changes_between_members_as_percent_of_their_mean_size": 10.0}, "LDA against r²SCAN+rVV10": {"on_each_member's_sign": {"agree": 2, "disagree": 0}, "on_each_pair's_order": {"agree": 1, "disagree": 0}, "mean_difference": -0.02, "mean_absolute_difference_as_percent_of_the_mean_size": 10.0, "mean_absolute_difference_in_changes_between_members_as_percent_of_their_mean_size": 10.0}}}, {"quantity": "the polar shift in the film's middle, as a percentage of the crystal's", "methods_and_checks": ["Single points, in VASP unless another code is named, on r²SCAN+rVV10 structures that the learned potential PET-MAD searched, at 0 K with static nuclei. One-shot HSE06 is HSE06's energy and levels on r²SCAN+rVV10's orbitals, without self-consistency. It hasn't been checked against measurements. A search with twice the effort, from another seed, found a lower form, by over 0.02 J/m², in 3 of 34 films with an ending or moved ions that keep their phase. The largest gain was 0.09 J/m², or 8% of their mean surface energy. The records give the forms so found, but a film with no such start may have missed as much. With hydrogen on the faces, the levels depend on which of several nearly tied arrangements is lowest. In 33 of our first 94 watered films with several forms, those within 0.1 eV of each other differed by over 0.5 eV in the vacuum's step, and by up to 1.9 eV, or 30% of an ionisation energy."], "members": [{"member": "nothing", "note": "Its faces have over 11 μC/cm² of uncancelled charge.", "r²SCAN+rVV10": 73.0}, {"member": "1 × (H⁺ taken off on the polarisation's positive face and H⁺ added on its negative one)", "r²SCAN+rVV10": 102.0}]}]}